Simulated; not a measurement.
{"formula": "Mg6CdZnO8", "space_group": "P4/mmm", "property": "point defect", "of": {"defect": "Cd on Zn's site"}, "method": {"name": "HSE06 supercell at one k-point, with the atoms held where r²SCAN left them after a search in PBEsol, and corrected for its size", "program": "VASP 6.6.1, with our DFT code for the band gap and the permittivities, and pydefect 0.10.1 for the correction"}, "notes": ["Charges from +2 to −2 were calculated, in a supercell of 80 atoms whose images lie 9.6 Å apart. There, at one mean-value k-point, away from Γ, VASP relaxed 13 defect structures with PBEsol, and then, with r²SCAN, the best at each charge that the defect held. A relaxation stops, often at its first step in the second functional, once it is predicted to gain under 4 meV more in the first or 8 meV in the second, and that gain is counted. One that runs out of steps may have up to 50 meV left. The size correction (after Kumagai and Oba) uses a static permittivity of 12.9 to 15.3 by axis.", "VASP then ran HSE06 on one of the defect's structures and on the perfect cell, with the atoms held. Those are the states that were stable in r²SCAN or might become so, and the hybrid hasn't tested any other charge. The valence-band top is the perfect cell's highest level, moved by r²SCAN's step from its k-point to the true top, and the gap of 3.0 eV is HSE06's by our DFT code.", "An electron that might trap itself beside it wasn't sought. Only the nearest neighbours are listed, so longer bonds may be left out.", "The remaining notes are on the crystal's structure and ground state.", "The gap of an oxide of Zn, Cd, In or tetravalent Sn in r²SCAN is often half the real one."], "caution": "Some of these results are doubtful; see the notes after them.", "structure": {"cell": {"a": 4.32, "c": 8.57}, "sites": [["Mg", "1a", 0, 0, 0], ["Mg", "1b", 0, 0, 0.5], ["Mg", "4i", 0, 0.5, 0.2565], ["Cd", "1c", 0.5, 0.5, 0], ["Zn", "1d", 0.5, 0.5, 0.5], ["O", "2e", 0, 0.5, 0.5], ["O", "2f", 0, 0.5, 0], ["O", "2g", 0, 0, 0.25], ["O", "2h", 0.5, 0.5, 0.2651]], "relaxed_in": "r²SCAN", "starting_structure": "a calculated one from the Materials Project"}, "values": {"host_band_gap_eV": 2.96, "stable_charges": [0], "transition_levels": []}, "ground_state": {"method": "r²SCAN", "program": "our DFT code", "energy_above_hull_meV_per_atom": 79, "magnetic_order": "none"}, "notes_on_the_results": {"notes": ["The defect is neutral at every Fermi level, with no level found in the gap. No positive state was found to be stable in the gap. No negative state was found to be stable in the gap.", "Counting from the valence-band top, the study from r²SCAN's energies, in the same gap, has no level in the gap.", "At a charge of 0, it has 6 O at 2.14 to 2.26 Å, where Zn had 6 O at 2.01 to 2.16 Å.", "HSE06 often makes so wide a gap too narrow, by a few tenths of an eV or, in the widest, by over 2 eV, so levels may lie further from one edge or both than is given, and one just inside the true gap may be missed.", "Another form of this crystal is 1 meV per atom lower, so this one may be unstable to a distortion that this supercell can't hold."], "on_the_method": {"known_error": "This sort of defect wasn't checked systematically, but donors' levels deeper than 0.1 eV were 0.3 eV from measured ones on average, and anion vacancies' 0.5 eV."}}, "run_times": {"this_property": ["Our DFT code, r²SCAN single point (16 atoms, 64 k-points): 8 s on 4 vCPUs (Intel Xeon).", "Our DFT code, HSE06 single point (16 atoms, 64 k-points): 21 s on 16 vCPUs (Intel Xeon).", "Our DFT code, r²SCAN single point with band energies (16 atoms, 128 k-points, bands at 4 k-points): 10 s on 4 vCPUs (Intel Xeon).", "Our DFT code, r²SCAN DFPT Γ-point phonons, permittivity and Born charges with their ground state (16 atoms, 64 k-points, further k-points of its own for the field's response): 37 s on 16 vCPUs (AMD EPYC).", "pydefect, finite-size charge corrections, 14 runs: 2 to 3 s each on 4 vCPUs (AMD EPYC), summing to 37 s.", "Its runs, timed or not, include those on the perfect crystal, and the semilocal search for the defect's structures."]}}